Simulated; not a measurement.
{"material": "amorphous SiO₂/largely crystalline HfO₂ with an oxide layer of 75% Gd and 25% Ge", "family": "dipole layers between amorphous silica and largely crystalline hafnia", "design": {"dopant": "Ge", "codopant": "Gd", "share": 75}, "added_cations_1e14_per_cm2": {"Gd": 5.44, "Ge": 1.81}, "method": "Learned potentials made this structure. NEP89 quenched the two films, and PET-MAD relaxed them, and then, with every mass set to 25 u, melted the middle of the stack at 5000 K, held it at 3200 K for 4.5 ps, cooled it to 1400 K in 9 ps and then to 100 K, and relaxed it. r²SCAN in VASP at 420 eV (PAW, Γ point, dipole correction) then relaxed it for up to 12 steps, towards 0.12 eV/Å. Atoms tagged 0 stayed where the potentials put them, and those tagged 2 moved as one body. A threshold shift is the vacuum step of a blank, which is the same stack with a layer of HfO₂, less this stack's. The learned potential is poor for open 4f shells, so it melted Y in place of Gd, and only the DFT relaxation tells the two apart. There Gd is trivalent, with its 4f electrons held in the core, so their levels are left out of the gap. Our DFT code has no PAW file of Eu, Gd or Yb with 4f in the core, so VASP calculated these cells. The undoped ones are our DFT code's.", "check_against_measurements": "This method missed its check: for six elements, differences between mean shifts were 0.32 V off, where 0.25 was allowed and predicting no change gives 0.44. That supports a large change's direction, and not its size. The other quantities are unchecked. Measured with Gd alone, in other stacks: about −0.35 V from a cap of unknown dose, though +0.11 V without the gate's silicon overlayer (Caraveo-Frescas et al., Applied Physics Letters, 2012). No measured shift was compared for Ge.", "limits": "There is no silicon channel, gate metal or fixed charge, and the layer was put at the interface by hand. The potentials have no explicit long-range electrostatics. PET-MAD's energies favour large dipoles more than r²SCAN's do, so it probably exaggerates differences between layers. The slab's free faces can set its gap. The melt's height is fixed by an assumed volume for each oxide, which the added thickness mostly repeats.", "note": "This is one small glass. Its step scatters from glass to glass by 0.6 to 1.2 V, depending on the layer, so only the mean of many is a prediction. A state's shares are of its weight inside VASP's PAW spheres, and another division would give other shares.", "zero_of_the_shifts": "The blank only adds HfO₂ to HfO₂, which should shift nothing, yet its vacuum step lies 0.26 ± 0.05 V from that of the stack with no layer, for an unknown cause. So the zero of these shifts is unsure by about that much, and those from the blank were mostly more negative than the measured ones.", "threshold_shift_of_all_cells_V": {"mean": -0.382, "standard_error": 0.074, "cells": 127, "mean_from_the_stack_with_no_layer": -0.122}, "r2SCAN": {"vacuum_step_hafnia_less_silica_eV": -1.668, "slab_gap_eV": 3.868, "highest_filled_state_shares": {"O": 0.93, "Si": 0.01, "Hf": 0.01, "Ge": 0.0, "Gd": 0.06}, "lowest_empty_state_shares": {"O": 0.31, "Si": 0.0, "Hf": 0.39, "Ge": 0.18, "Gd": 0.11}, "threshold_shift_V": 0.523, "largest_force_left_eV_per_angstrom": 0.124, "dopants": {"Gd": {"effective_coordination_number": 5.53, "oxygen_bond_angstrom": 2.303, "share_of_its_oxygens_on_Si": 0.36, "share_of_its_oxygens_on_Hf": 0.75}, "Ge": {"effective_coordination_number": 3.98, "oxygen_bond_angstrom": 1.763, "share_of_its_oxygens_on_Si": 0.0, "share_of_its_oxygens_on_Hf": 1.0}}, "Si_O_Si_bridges": 43, "oxygens_on_one_Si": 10, "O_O_bonds": 0}, "structure_from_the_learned_potentials": {"cell_angstrom": [10.5, 10.5, 29.0], "elements": "O O O O O O O O O Si O O Si Si O Si Si Si O O O O O O O Si O O O O O Si O O O O O O O O O O Si Si Si O Si O O O Si O O O Si Si O O Si Si Si O Si O Si Si O O Si O Si Si O Hf O O Hf Hf Hf O O Hf Hf O O O O Hf O O O O Hf Hf Hf Hf Hf O O O O Hf Hf O O O Hf O Hf O O O Hf Hf O O Hf O O Hf O Hf O O O Hf Hf O O O O O O Hf O O O O O O O O O O O Ge Ge Gd O O Gd Gd O O O Gd O O O O Gd O O O Gd", "tags": "011011101101010001010010001001110010000111001101111111010001000001001111211122121221111211221111112221122222122211212222221212211111221222121111111111111111111111111", "positions_angstrom": [[2.528, 2.356, 7.67], [4.496, 8.137, 12.389], [9.228, 10.126, 10.809], [9.384, 2.866, 5.397], [2.728, 5.642, 13.356], [5.226, 5.04, 12.826], [0.394, 5.972, 12.322], [5.701, 1.542, 8.055], [3.112, 3.598, 11.874], [2.238, 8.236, 9.739], [9.777, 0.232, 5.666], [2.241, 7.109, 10.903], [1.121, 2.605, 8.444], [8.993, 10.387, 12.388], [4.651, 5.591, 5.127], [5.046, 5.304, 8.281], [5.757, 1.38, 6.442], [9.993, 9.296, 9.627], [10.267, 6.33, 7.482], [10.234, 0.769, 12.939], [6.161, 8.542, 7.784], [0.676, 4.146, 8.287], [7.496, 0.551, 12.592], [8.3, 8.687, 6.115], [2.06, 7.514, 8.268], [2.782, 2.344, 6.051], [3.928, 1.948, 10.036], [6.246, 7.569, 5.342], [6.214, 5.723, 7.249], [9.78, 7.745, 9.982], [1.102, 9.428, 9.777], [8.708, 6.591, 10.336], [2.756, 3.814, 5.363], [6.211, 10.37, 5.968], [6.454, 1.917, 10.519], [10.495, 1.789, 7.602], [9.468, 9.701, 8.121], [2.093, 6.323, 5.958], [4.251, 1.66, 5.829], [3.6, 9.11, 9.996], [1.372, 2.366, 10.015], [6.118, 8.678, 10.422], [6.706, 8.83, 6.288], [8.045, 3.649, 5.983], [1.265, 1.103, 13.374], [1.258, 2.291, 14.488], [3.29, 5.213, 5.946], [7.491, 6.833, 9.296], [1.696, 7.979, 13.439], [4.905, 6.631, 9.208], [2.68, 2.316, 10.994], [5.442, 3.978, 9.134], [5.019, 0.096, 11.841], [8.21, 6.715, 11.848], [1.117, 7.121, 6.996], [6.136, 1.305, 11.988], [1.428, 1.684, 5.402], [7.371, 4.934, 5.155], [9.78, 4.975, 8.248], [3.803, 4.406, 13.133], [6.162, 5.963, 5.644], [6.855, 2.518, 6.007], [9.676, 9.382, 6.55], [8.59, 4.231, 7.423], [10.389, 1.69, 5.97], [6.16, 7.689, 9.139], [3.717, 4.89, 7.476], [0.492, 8.458, 6.305], [4.738, 9.139, 11.156], [9.323, 5.198, 9.78], [5.362, 2.377, 9.404], [1.822, 6.702, 12.44], [3.476, 9.1, 23.873], [3.438, 3.995, 18.346], [8.715, 1.233, 17.998], [1.976, 5.338, 17.876], [1.727, 2.699, 23.443], [1.728, 7.948, 23.44], [8.925, 6.505, 19.622], [6.979, 6.659, 23.809], [3.304, 2.684, 19.792], [3.476, 5.284, 22.342], [5.228, 7.947, 23.441], [10.422, 0.478, 16.295], [7.193, 6.496, 17.061], [7.799, 1.338, 15.321], [5.198, 3.021, 17.96], [10.481, 0.034, 22.342], [3.122, 9.68, 16.456], [2.427, 2.697, 16.998], [10.475, 3.85, 23.866], [5.226, 9.414, 22.053], [1.601, 1.523, 19.815], [5.374, 1.609, 19.652], [4.928, 6.768, 19.738], [7.042, 9.913, 14.753], [6.684, 4.502, 18.206], [0.153, 7.672, 18.898], [10.478, 6.66, 23.809], [3.479, 1.41, 23.815], [1.728, 4.163, 22.051], [3.697, 9.642, 18.406], [1.891, 0.857, 16.21], [8.73, 9.418, 22.049], [1.73, 1.437, 21.861], [8.731, 6.689, 21.855], [8.727, 2.697, 23.436], [10.478, 9.101, 23.867], [8.725, 1.947, 19.867], [6.975, 3.848, 23.862], [5.224, 1.435, 21.855], [6.979, 1.408, 23.806], [8.699, 5.218, 16.087], [1.644, 6.471, 19.514], [5.227, 6.686, 21.857], [0.04, 5.496, 20.294], [5.226, 2.698, 23.436], [8.727, 4.166, 22.048], [8.733, 1.438, 21.853], [10.477, 5.283, 22.341], [1.73, 6.685, 21.857], [6.978, 0.032, 22.34], [10.352, 0.207, 20.192], [3.478, 3.851, 23.868], [3.186, 7.886, 19.428], [6.977, 5.283, 22.341], [3.478, 0.033, 22.346], [4.905, 5.512, 18.185], [8.776, 5.056, 18.257], [3.54, 0.185, 20.207], [0.079, 2.734, 19.658], [1.713, 0.196, 18.249], [1.73, 9.412, 22.049], [8.729, 7.95, 23.437], [7.799, 9.29, 16.542], [3.477, 6.658, 23.812], [10.478, 1.409, 23.812], [5.225, 4.164, 22.046], [7.037, 0.548, 20.242], [6.978, 9.099, 23.866], [7.115, 3.897, 16.329], [3.427, 5.395, 20.198], [6.884, 5.89, 20.013], [7.075, 3.092, 19.665], [9.809, 3.353, 16.112], [9.135, 1.755, 16.342], [7.038, 8.133, 17.599], [5.669, 2.507, 15.179], [5.453, 8.277, 18.376], [8.004, 6.084, 14.459], [3.738, 9.099, 14.282], [6.364, 6.746, 13.067], [2.218, 1.206, 12.081], [5.913, 8.291, 14.614], [5.736, 2.381, 13.065], [9.794, 7.111, 13.648], [5.119, 0.43, 18.131], [5.292, 0.333, 14.881], [8.18, 8.317, 18.956], [10.497, 5.862, 15.444], [9.917, 9.699, 18.296], [2.015, 0.009, 14.318], [8.735, 9.173, 13.468], [3.738, 3.702, 14.626], [1.501, 4.242, 15.478]]}, "structure_after_r2SCAN": {"cell_angstrom": [10.5, 10.5, 29.0], "elements": "O O O O O O O O O Si O O Si Si O Si Si Si O O O O O O O Si O O O O O Si O O O O O O O O O O Si Si Si O Si O O O Si O O O Si Si O O Si Si Si O Si O Si Si O O Si O Si Si O Hf O O Hf Hf Hf O O Hf Hf O O O O Hf O O O O Hf Hf Hf Hf Hf O O O O Hf Hf O O O Hf O Hf O O O Hf Hf O O Hf O O Hf O Hf O O O Hf Hf O O O O O O Hf O O O O O O O O O O O Ge Ge Gd O O Gd Gd O O O Gd O O O O Gd O O O Gd", "tags": "011011101101010001010010001001110010000111001101111111010001000001001111211122121221111211221111112221122222122211212222221212211111221222121111111111111111111111111", "positions_angstrom": [[2.528, 2.356, 7.67], [4.358, 8.164, 12.293], [9.055, 10.052, 10.749], [9.384, 2.866, 5.397], [2.798, 5.873, 13.287], [5.168, 4.95, 12.841], [0.358, 5.791, 12.389], [5.701, 1.542, 8.055], [2.939, 3.724, 11.852], [2.175, 8.268, 9.711], [9.777, 0.232, 5.666], [2.103, 7.145, 10.871], [1.121, 2.605, 8.444], [8.824, 10.347, 12.323], [4.651, 5.591, 5.127], [5.046, 5.304, 8.281], [5.757, 1.38, 6.442], [9.946, 9.284, 9.625], [10.267, 6.33, 7.482], [10.111, 0.713, 12.774], [6.161, 8.542, 7.784], [0.676, 4.146, 8.287], [7.356, 0.549, 12.545], [8.3, 8.687, 6.115], [2.06, 7.514, 8.268], [2.782, 2.344, 6.051], [3.919, 2.072, 10.054], [6.246, 7.569, 5.342], [6.214, 5.723, 7.249], [9.814, 7.723, 10.007], [1.053, 9.471, 9.777], [8.717, 6.574, 10.313], [2.756, 3.814, 5.363], [6.211, 10.37, 5.968], [6.454, 1.959, 10.504], [10.495, 1.789, 7.602], [9.468, 9.701, 8.121], [2.093, 6.323, 5.958], [4.251, 1.66, 5.829], [3.564, 9.102, 9.892], [1.34, 2.376, 10.009], [6.088, 8.629, 10.439], [6.706, 8.83, 6.288], [8.045, 3.649, 5.983], [1.122, 1.068, 13.238], [1.021, 2.197, 14.399], [3.29, 5.213, 5.946], [7.531, 6.868, 9.254], [1.402, 7.981, 13.344], [4.923, 6.618, 9.226], [2.641, 2.396, 10.985], [5.485, 3.996, 9.117], [4.943, 0.117, 11.671], [8.189, 6.648, 11.814], [1.117, 7.121, 6.996], [6.025, 1.318, 11.928], [1.428, 1.684, 5.402], [7.371, 4.934, 5.155], [9.78, 4.975, 8.248], [3.673, 4.487, 13.111], [6.162, 5.963, 5.644], [6.855, 2.518, 6.007], [9.676, 9.382, 6.55], [8.59, 4.231, 7.423], [10.389, 1.69, 5.97], [6.172, 7.68, 9.128], [3.717, 4.89, 7.476], [0.492, 8.458, 6.305], [4.672, 9.148, 11.071], [9.321, 5.178, 9.778], [5.367, 2.406, 9.387], [1.688, 6.697, 12.385], [3.009, 8.942, 23.583], [3.077, 3.839, 18.149], [8.35, 1.208, 17.782], [1.603, 5.15, 17.622], [1.26, 2.541, 23.152], [1.26, 7.79, 23.15], [8.435, 6.349, 19.294], [6.512, 6.501, 23.519], [2.921, 2.528, 19.584], [3.009, 5.126, 22.052], [4.76, 7.789, 23.151], [10.062, 0.401, 16.05], [7.22, 6.501, 17.255], [7.444, 1.28, 15.177], [4.81, 2.847, 17.717], [10.013, -0.124, 22.052], [2.699, 9.491, 16.306], [2.031, 2.524, 16.896], [10.008, 3.692, 23.576], [4.759, 9.256, 21.763], [1.204, 1.401, 19.551], [4.978, 1.429, 19.409], [4.482, 6.587, 19.468], [6.779, 9.85, 14.643], [6.302, 4.295, 18.051], [-0.319, 7.434, 18.487], [10.011, 6.502, 23.519], [3.011, 1.252, 23.525], [1.26, 4.005, 21.761], [3.252, 9.47, 18.218], [1.536, 0.724, 16.041], [8.262, 9.26, 21.759], [1.262, 1.279, 21.571], [8.263, 6.531, 21.565], [8.26, 2.539, 23.145], [10.011, 8.944, 23.576], [8.358, 1.883, 19.633], [6.507, 3.69, 23.572], [4.757, 1.277, 21.565], [6.511, 1.25, 23.516], [8.395, 5.134, 16.012], [1.168, 6.304, 19.216], [4.76, 6.528, 21.567], [-0.432, 5.397, 20.018], [4.758, 2.54, 23.146], [8.259, 4.009, 21.758], [8.266, 1.28, 21.563], [10.009, 5.125, 22.05], [1.262, 6.528, 21.567], [6.51, -0.126, 22.05], [9.913, 0.121, 19.934], [3.01, 3.693, 23.578], [2.738, 7.682, 19.142], [6.509, 5.126, 22.05], [3.01, -0.125, 22.056], [4.542, 5.354, 17.92], [8.353, 4.642, 18.171], [3.057, 0.018, 19.965], [-0.299, 2.631, 19.452], [1.292, 0.032, 18.034], [1.263, 9.254, 21.759], [8.261, 7.792, 23.147], [7.494, 9.283, 16.488], [3.01, 6.501, 23.522], [10.01, 1.251, 23.522], [4.758, 4.007, 21.756], [6.59, 0.372, 19.978], [6.51, 8.942, 23.576], [6.744, 3.886, 16.148], [2.983, 5.227, 19.913], [6.424, 5.696, 19.791], [6.597, 2.895, 19.5], [9.477, 3.293, 15.88], [8.814, 1.7, 16.14], [6.704, 8.168, 17.573], [5.305, 2.418, 15.126], [5.044, 8.126, 18.179], [7.749, 6.086, 14.442], [3.492, 8.924, 14.237], [6.228, 6.736, 12.914], [2.189, 1.266, 12.055], [5.737, 8.184, 14.577], [5.488, 2.332, 13.001], [9.641, 7.05, 13.624], [4.674, 0.25, 17.895], [5.007, 0.193, 14.737], [7.765, 8.318, 18.991], [10.194, 5.83, 15.457], [9.515, 9.566, 18.041], [1.832, -0.055, 14.169], [8.53, 9.144, 13.412], [3.451, 3.761, 14.574], [1.178, 4.187, 15.382]]}, "run_times": ["melt and quench of 2 cells with the learned potential PET-MAD, 64 runs (165 atoms): 3,140 to 6,475 s each on 4 vCPUs (AMD EPYC, Intel Xeon).", "r²SCAN relaxation in VASP, 128 runs (165 atoms): 1,196 to 7,557 s each on 16 vCPUs (AMD EPYC, Intel Xeon).", "HSE06 single point in VASP, 4 runs (165 atoms): 1,632 to 2,377 s each on 16 vCPUs (AMD EPYC)."]}